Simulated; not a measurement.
{"material": "amorphous Al₆₁P₂₅Si₁₄ oxide", "nominal_atomic_percent": {"Al": 21.63, "O": 64.54, "P": 8.87, "Si": 4.96}, "how_its_cells_were_made": "The learned potential PET-MAD-S 1.6 cooled 6 melts of about 101 atoms (starting temperature 3400 to 4200 K) at 74 to 92 K/ps, with its pressure corrected to DFT's, to 45% of their starting temperature, and then to 300 K in a few ps. VASP, in r²SCAN+rVV10 without spin, then relaxed each glass's atoms and volume at 0 K. Springs kept the hot anions from pairing. So fast a quench leaves more disorder than a real glass has, and the composition may really crystallise or unmix.", "cell": "Number 4 of 6. One cell's values scatter about the glass's.", "atoms_in_the_cell": {"Al": 23, "O": 67, "P": 9, "Si": 5}, "structure": {"method": "A learned potential's quench, last relaxed in r²SCAN+rVV10 by our DFT code.", "cubic_cell_side_angstrom": 10.671, "positions_angstrom": {"Al": [[8.78, 0.93, 9.48], [10.39, 6.51, 9.84], [6.37, 3.86, 4.6], [3.83, 0.62, 0.96], [8.08, 6.01, 8.22], [2.72, 0.4, 7.06], [3.81, 10.17, 4.1], [0.24, 9.06, 1.01], [0.83, 7.42, 3.43], [1.3, 0.27, 9.94], [0.83, 9.99, 5.06], [3.32, 8.5, 1.9], [7.92, 4.85, 0.53], [5.35, 2.15, 6.97], [2.88, 8.78, 9.44], [1.63, 4.71, 4.53], [9.19, 5.17, 3.4], [6.79, 0.85, 4.44], [8.93, 8.32, 3.67], [5.85, 9.11, 0.2], [2.46, 3.05, 0.63], [5.2, 7.21, 7.48], [3.92, 6.79, 4.33]], "O": [[5.17, 7.66, 5.69], [3.16, 6.7, 1.41], [2.49, 3.26, 4.11], [4.05, 1.33, 4.24], [8.4, 0.38, 7.75], [0.42, 0.22, 1.02], [1.26, 9.12, 10.23], [8.53, 2.63, 9.04], [6.64, 10.05, 1.47], [0.77, 0.43, 3.75], [7.45, 7.71, 2.76], [9.71, 7.84, 0.4], [4.52, 0.58, 7.29], [7.86, 8.49, 5.07], [7.84, 4.51, 4.13], [3.49, 10.32, 2.36], [8.38, 0.54, 5.19], [5.81, 4.86, 5.91], [3.58, 8.39, 3.72], [9.71, 1.89, 2.54], [0.28, 3.78, 8.18], [2.35, 10.28, 8.54], [2.56, 10.16, 5.54], [3.92, 9.42, 0.17], [10.42, 10.38, 6.41], [0.66, 6.17, 8.33], [5.98, 10.22, 9.45], [0.08, 4.2, 3.55], [6.97, 1.43, 2.8], [7.93, 1.26, 0.44], [7.14, 4.48, 8.11], [5.71, 10.05, 4.53], [0.11, 8.5, 4.59], [9.33, 5.44, 7.05], [9.09, 9.92, 9.98], [0.02, 1.26, 9.09], [6.11, 2.29, 8.51], [9.82, 6.77, 3.22], [0.99, 6.09, 0.3], [6.82, 3.72, 10.46], [6.32, 2.22, 5.49], [1.75, 1.83, 7.13], [7.29, 8.14, 10.37], [2.99, 4.61, 0.0], [6.41, 9.58, 6.9], [0.84, 3.22, 1.11], [4.27, 5.73, 7.69], [4.06, 3.35, 6.84], [5.36, 6.32, 3.37], [9.82, 2.06, 6.61], [6.76, 5.79, 1.39], [4.95, 3.56, 3.56], [9.22, 7.68, 8.76], [8.88, 5.53, 9.88], [9.55, 9.67, 2.51], [2.05, 6.26, 3.83], [3.48, 5.36, 5.4], [5.42, 1.39, 0.8], [0.9, 4.96, 6.09], [9.13, 4.34, 1.73], [2.95, 6.99, 9.65], [6.79, 7.08, 7.92], [3.4, 2.37, 2.01], [5.33, 7.88, 1.45], [2.62, 1.41, 10.54], [1.42, 8.43, 2.12], [4.33, 8.65, 8.17]], "P": [[2.54, 6.09, 0.17], [8.7, 8.46, 9.98], [9.19, 0.62, 6.49], [4.41, 4.8, 6.5], [3.74, 2.64, 3.51], [0.11, 5.13, 7.37], [6.77, 0.89, 1.35], [6.25, 6.93, 2.27], [7.16, 3.29, 9.03]], "Si": [[0.34, 2.21, 7.76], [10.42, 0.43, 2.52], [10.37, 3.32, 2.18], [5.35, 9.97, 8.03], [6.37, 8.81, 5.48]]}}, "density": {"method": "The volume that VASP's r²SCAN+rVV10 gave after the learned potential's quench.", "known_error": "It was 4% from the measured density (root mean square) in 45 oxide glasses and dense films.", "g_per_cm3": 2.89}, "thermal_conductivity": {"method": "Calculated by the harmonic theory of Allen and Feldman, in r²SCAN+rVV10 without spin, by our plane-wave PAW DFT code. That relaxed the cell's atoms again at its volume, to 0.003 eV/Å, and found its force constants by perturbation theory, at 500 eV and Γ. They were interpolated to 4×4×4 wavevectors, with the long-ranged forces of the Born charges. A mode's diffusivity sums its couplings to the others by the heat flux, and we gave that sum's delta function a Gaussian's standard deviation of 1.5 meV, which is four spacings of the lower half of the modes. The modes have Bose–Einstein statistics, and the structure is frozen at every temperature. Anharmonicity, the long free paths of sound waves, any electrons' heat and a film's interfaces are left out.", "known_error": "It usually reads low, and it failed its check on films. For about 55 bulk oxide glasses at room temperature, it gave a median 0.8 of the measured value, and 0.65 to 1.1 for eight in ten. About a quarter of those were measured as diffusivities, which we multiplied by our own heat capacities. For 19 oxide and nitride films the median was 0.8 too, but that range was 0.5 to 1.6, and it predicted the changes between one laboratory's films no better than assuming none. In–Zn and In–Ga–Zn oxides read 0.45 to 0.75, and no oxide of Hf or Zr could be checked. Other temperatures are nearly unchecked, and the cold values can be much lower still, as Si₃N₄'s was at 100 K.", "at_300_k_w_per_m_k": 1.05, "along_x_y_and_z_at_300_k_w_per_m_k": [1.05, 1.12, 0.986], "by_temperature_w_per_m_k": {"100 K": 0.462, "150 K": 0.684, "200 K": 0.846, "250 K": 0.965, "300 K": 1.05, "400 K": 1.17, "500 K": 1.24, "600 K": 1.28}}, "dielectric_response": {"method": "Perturbation theory in r²SCAN+rVV10 by our DFT code, on a shifted 2×2×2 mesh, with the ions' part from the harmonic modes at Γ. One soft mode can dominate that part in a cell.", "known_error": "These weren't themselves checked against measurements. In 356 oxide cells both constants were a median 2% above those of a method in VASP, whose static constant erred by about 25% against measured oxides. That one was 1.6 to 1.8 times too high for five of nine films with much La or Zr, and only 0.4 to 0.6 of the four highest measured constants, those of Nb₂O₅, SrTa₂O₆, LaLuO₃ and a bismuth borate.", "electronic_dielectric_constant": 2.55, "static_dielectric_constant": 6.33, "mean_born_charges_e": {"Al": 2.84, "O": -1.68, "P": 3.47, "Si": 3.16}}, "run_times": ["r²SCAN+rVV10 relaxation, perturbation theory with a field and Allen–Feldman sums in our DFT code (104 atoms): 482 s on 16 vCPUs (AMD EPYC)."]}